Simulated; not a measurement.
{"formula": "ZnAl2Se4", "space_group": "I-4", "property": "electronic permittivity and Born charges", "method": {"name": "HSE06 perturbation theory, with the ions held, on the structure from r²SCAN", "program": "dft", "known_error": "In our tests of HSE06 on 19 crystals without moments, the electronic permittivity was typically 2% from the measured one, and at worst 35% too low."}, "notes": ["Those differ slightly, which adds to the error of any difference between the runs, and can by itself fail a check.", "The indices and the reflectance, at normal incidence, hold well below the gap and above the vibrations, and the polarisability is by Clausius and Mossotti's relation. A single permittivity is a mean over directions, and the single index and the reflectance follow from the mean electronic permittivity. The principal indices are listed lowest first, and the birefringence is their spread.", "Tensors have x along a and y in the plane of a and b, and a Born tensor is that of the atom at its site's listed position, with a row for each direction of the field. An element's sites are numbered in the structure's order.", "The structure's stability wasn't tested in HSE06.", "The remaining notes are on the crystal's structure and ground state.", "The gap in r²SCAN is typically 20 to 30% too narrow, by our tests."], "caution": "Some of these results are doubtful; see the notes after them.", "values": {"electronic_permittivity": 5.5, "refractive_index": 2.35, "principal_refractive_indices": [2.344, 2.344, 2.351], "birefringence": 0.007, "reflectance_below_the_gap": 0.162, "electronic_polarisability_Å3_per_formula_unit": 24.3, "electronic_permittivity_tensor": [[5.49, 0, 0], [0, 5.49, 0], [0, 0, 5.53]], "born_charges_e": [{"site": "Zn", "mean": 2.07, "tensor": [[2.2, -0.26, 0], [0.26, 2.2, 0], [0, 0, 1.82]]}, {"site": "Al1", "mean": 2.51, "tensor": [[2.6, 0.45, 0], [-0.45, 2.6, 0], [0, 0, 2.32]]}, {"site": "Al2", "mean": 2.5, "tensor": [[2.25, -0.05, 0], [0.05, 2.25, 0], [0, 0, 3.0]]}, {"site": "Se", "mean": -1.77, "tensor": [[-1.84, -0.43, -0.49], [-0.36, -1.68, 0.32], [-0.44, 0.36, -1.78]]}]}, "structure": {"cell": {"a": 5.571, "c": 10.909}, "sites": [["Zn", "2a", 0, 0, 0], ["Al", "2b", 0, 0, 0.5], ["Al", "2c", 0, 0.5, 0.25], ["Se", "8g", 0.2385, 0.2511, 0.6313]], "relaxed_in": "r²SCAN", "starting_structure": "a measured one from the Crystallography Open Database"}, "ground_state": {"method": "r²SCAN", "program": "dft", "energy_above_hull_meV_per_atom": 0, "magnetic_order": "none"}, "notes_on_the_results": {"notes": ["The field's k-mesh was a little too coarse. So HSE06's response is corrected by two thirds of the change that r²SCAN shows from that mesh to a converged one, since HSE06's electronic permittivity changed by about that share in our tests. Uncorrected, the mean electronic permittivity is 5.36.", "The remaining notes are on the crystal's structure and ground state.", "Only estimates put some other structures of this formula higher, so one may still be lower. They rest partly on a stored DFT result in the DFT code's r²SCAN+rVV10, shifted by a fit to the scale of the DFT code's r²SCAN, and partly on a structure that a learned potential relaxed, and DFT didn't."]}, "run_times": {"this_property": ["HSE06 single point (7 atoms, 32 k-points): 13 s on 16 vCPUs (AMD EPYC).", "HSE06 DFPT permittivity and Born charges with their ground state (7 atoms, 32 k-points): 6.3 min on 16 vCPUs (AMD EPYC).", "r²SCAN DFPT permittivity and Born charges with their ground state (7 atoms, 32 k-points): 1.8 min on 4 vCPUs (AMD EPYC).", "r²SCAN DFPT permittivity and Born charges with their ground state (7 atoms, 5×5×5 k-mesh, 5×5×5 k-mesh for the density and further k-points of its own for the field's response): 19 s on 16 vCPUs (AMD EPYC).", "Together these used 1.9 vCPU-hours."]}}